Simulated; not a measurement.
{"material": "amorphous In₆₉Zn₃₁ oxide", "family": "amorphous oxide semiconductors", "design": {"base": "In", "second": "Zn", "second_percent": 31, "third": null, "third_percent": 0, "fourth": null, "fourth_percent": 0}, "nominal_atomic_percent": {"In": 29.42, "O": 57.36, "Zn": 13.22}, "method": "One cell of this glass, which learned potentials quenched from the melt and DFT then relaxed. One cell's values scatter about the glass's. Springs kept the hot anions from pairing. So fast a quench leaves more disorder than a real glass has, and the composition may really crystallise or unmix. VASP then calculated the cells in r²SCAN+rVV10 at one k-point, without spin. A cell counts as relaxed if no force is over 0.15 eV/Å. A learned potential proposes how the ions follow a strain or a field, and directions in which it slides are pinned. That can leave one cell's modulus a fifth too high. The moduli are Voigt's averages, an upper bound. Neighbours are counted within 1.32 times the cation's usual distance to its three nearest anions, and their means are over the cations. The mean bond length averages each kind of bond's median. The formation energy is from the elements' crystals and molecules, whose runs had their own cutoff and k-meshes, with no correction. The electrons' responses are plain r²SCAN's. ε∞ is from our DFT code, by perturbation theory on a 3×3×3 mesh, with the cells as VASP had relaxed them. The ions' part of κ is VASP's, with Born charges from a finite field at one k-point. The spectrum is VASP's, of independent electrons on a 3×3×3 mesh, with the empty bands raised by HSE06's shift. Tauc's line is fitted where α is 30,000 to 200,000 per cm, and no gap is given where it ends well below the cells' lowest transitions. The index is at 633 nm, from our DFT code's ε∞, with that spectrum's dispersion.", "check_against_measurements": {"summary": "Against measurements on dense films and bulk glasses of oxides and oxynitrides, this method's mean error, and its root-mean-square error in a change, were: density 1% low and 5% (45 cases); Young's modulus 18% low and 21% (29 cases); index 1% high and 3% (34 cases); dielectric constant κ 3% low and 37% (76 cases); Tauc gap 13% low and 23% (31 cases, and 1 with no value). Over amorphous materials of all sorts, they were 1% high and 2% for 50 bond lengths, and 1% high and 13% for 53 coordination numbers. No formation energy or thermal conductivity was compared. Those cases had ε∞ from VASP's finite field at one k-point, so the index and κ with our DFT code's ε∞ haven't been compared with measurements.", "properties": {"density": {"bar": "met", "least_change_taken_as_resolved": "12%"}, "Young's modulus": {"bar": "missed, with an error in a change of 21% (23% among films), against a bar of 11% and 64% for predicting no change", "least_change_taken_as_resolved": "26%"}, "refractive index": {"bar": "missed, with an error in a change of 4.1% among films, against a bar of 3.5% and 19% for predicting no change", "least_change_taken_as_resolved": "7%"}, "dielectric constant κ": {"bar": "missed, with an error in a change of 37% (45% among films), against a bar of 15% and 90% for predicting no change", "least_change_taken_as_resolved": "57%"}, "mean bond length": {"bar": "missed, with an error in a change of 2.7% among films, against a bar of 2% and 22% for predicting no change", "least_change_taken_as_resolved": "4%"}, "mean coordination number": {"bar": "missed, with an error in a change of 13% (15% among films), against a bar of 10% and 69% for predicting no change", "least_change_taken_as_resolved": "17%"}}}, "atoms_in_the_cell": {"In": 30, "O": 58, "Zn": 13}, "density_g_per_cm3": 6.677, "youngs_modulus_gpa": 108.893, "mean_coordination": 5.349, "mean_bond_length_angstrom": 2.118, "formation_energy_ev_per_atom": -1.702, "static_dielectric_constant": 16.512, "refractive_index": 2.239, "bulk_modulus_gpa": 115.715, "shear_modulus_gpa": 40.536, "electronic_dielectric_constant": 4.623, "hse06_gap_between_levels_at_gamma_ev": 1.988, "failures": [], "structure_from_the_learned_potential": {"cubic_cell_side_angstrom": 10.933, "positions_angstrom": {"In": [[2.073, 2.66, 8.762], [5.456, 9.48, 0.722], [7.15, 6.111, 2.563], [6.603, 6.775, 10.335], [6.203, 9.691, 7.978], [8.883, 10.823, 4.811], [3.157, 3.399, 3.131], [0.154, 2.233, 5.992], [8.94, 2.717, 2.851], [8.827, 7.87, 6.999], [9.579, 5.741, 0.542], [3.861, 5.583, 8.6], [0.655, 0.542, 3.099], [3.832, 6.519, 3.744], [3.622, 3.691, 6.109], [5.55, 9.681, 4.16], [10.306, 10.632, 7.878], [8.56, 8.986, 2.113], [6.188, 6.329, 6.421], [4.716, 4.042, 0.488], [6.109, 1.713, 5.806], [3.198, 0.841, 1.013], [1.047, 5.702, 6.219], [0.634, 8.651, 4.739], [2.889, 0.436, 6.281], [0.64, 5.789, 2.88], [0.632, 3.142, 0.812], [2.55, 6.234, 0.176], [1.146, 8.623, 1.329], [9.6, 4.983, 8.392]], "O": [[4.709, 2.869, 4.454], [3.889, 9.575, 7.706], [9.551, 0.822, 9.643], [10.263, 4.282, 2.121], [2.08, 4.69, 1.651], [6.581, 7.798, 1.395], [7.38, 5.112, 0.659], [1.718, 7.61, 3.147], [2.583, 7.123, 9.125], [9.227, 1.084, 6.649], [3.019, 4.156, 9.993], [7.314, 1.33, 4.1], [1.053, 1.104, 7.55], [6.006, 5.806, 8.501], [8.721, 6.775, 9.801], [6.007, 6.206, 4.338], [10.252, 9.78, 3.382], [9.072, 6.92, 2.27], [1.518, 10.591, 1.361], [5.75, 2.984, 9.895], [8.231, 5.881, 6.686], [1.582, 10.545, 4.842], [4.325, 0.005, 10.38], [8.465, 9.369, 8.444], [7.572, 2.271, 1.334], [6.723, 8.356, 6.508], [2.452, 5.052, 4.479], [10.562, 4.326, 10.203], [7.566, 9.382, 3.965], [5.695, 8.615, 9.713], [8.217, 3.472, 8.851], [4.826, 10.629, 2.379], [10.397, 4.129, 6.46], [4.543, 2.337, 1.636], [10.642, 6.334, 4.688], [1.592, 1.673, 10.504], [5.893, 3.724, 6.488], [3.153, 8.364, 0.519], [9.998, 9.348, 6.09], [2.185, 4.416, 7.476], [4.885, 0.087, 5.583], [6.52, 0.862, 7.87], [4.725, 4.973, 2.523], [4.642, 5.996, 10.749], [7.338, 10.487, 1.135], [10.603, 6.683, 7.71], [3.769, 1.964, 7.662], [1.871, 2.054, 2.322], [7.948, 4.348, 3.815], [0.56, 6.724, 0.743], [10.067, 9.362, 0.638], [10.226, 1.474, 1.452], [1.694, 7.75, 6.336], [2.164, 2.343, 5.287], [4.106, 6.119, 6.531], [4.103, 8.334, 4.583], [10.16, 1.651, 4.213], [0.412, 9.425, 9.208]], "Zn": [[3.57, 8.922, 9.564], [8.308, 1.593, 8.338], [0.224, 0.166, 10.758], [3.595, 8.139, 6.443], [8.643, 0.741, 0.429], [4.978, 1.348, 9.126], [6.21, 1.161, 2.246], [6.033, 4.191, 4.152], [9.153, 5.114, 5.145], [7.569, 3.358, 10.718], [6.41, 3.908, 8.298], [9.518, 8.602, 9.916], [1.081, 7.93, 8.241]]}}, "structure_relaxed_by_dft": {"cubic_cell_side_angstrom": 10.91, "positions_angstrom": {"In": [[2.064, 2.655, 8.744], [5.41, 9.442, 0.72], [7.058, 6.049, 2.534], [6.587, 6.766, 10.302], [6.179, 9.678, 7.966], [8.874, 10.805, 4.792], [3.191, 3.398, 3.092], [0.142, 2.243, 5.987], [8.923, 2.702, 2.841], [8.807, 7.872, 6.954], [9.555, 5.718, 0.561], [3.838, 5.562, 8.589], [0.666, 0.548, 3.095], [3.828, 6.504, 3.724], [3.594, 3.69, 6.085], [5.541, 9.653, 4.148], [10.283, 10.616, 7.868], [8.521, 8.932, 2.12], [6.164, 6.337, 6.419], [4.757, 4.039, 0.47], [6.099, 1.689, 5.801], [3.198, 0.832, 1.016], [1.038, 5.702, 6.217], [0.638, 8.625, 4.727], [2.877, 0.428, 6.277], [0.664, 5.757, 2.897], [0.641, 3.131, 0.803], [2.567, 6.256, 0.209], [1.106, 8.613, 1.346], [9.577, 5.0, 8.375]], "O": [[4.693, 2.858, 4.445], [3.855, 9.587, 7.686], [9.53, 0.826, 9.619], [10.26, 4.265, 2.13], [2.1, 4.69, 1.643], [6.532, 7.772, 1.404], [7.337, 5.077, 0.628], [1.745, 7.583, 3.137], [2.581, 7.113, 9.121], [9.197, 1.088, 6.629], [3.039, 4.123, 9.978], [7.3, 1.33, 4.084], [1.047, 1.098, 7.544], [5.987, 5.794, 8.478], [8.702, 6.742, 9.78], [5.99, 6.179, 4.353], [10.244, 9.741, 3.359], [9.001, 6.87, 2.273], [1.522, 10.568, 1.364], [5.763, 2.968, 9.857], [8.209, 5.886, 6.662], [1.59, 10.513, 4.827], [4.309, 10.909, 10.343], [8.446, 9.347, 8.421], [7.564, 2.256, 1.325], [6.692, 8.362, 6.481], [2.435, 5.041, 4.461], [10.552, 4.317, 10.178], [7.559, 9.357, 3.974], [5.68, 8.596, 9.681], [8.217, 3.481, 8.818], [4.786, 10.599, 2.373], [10.369, 4.141, 6.444], [4.546, 2.334, 1.617], [10.619, 6.359, 4.678], [1.607, 1.662, 10.479], [5.921, 3.718, 6.44], [3.14, 8.377, 0.536], [9.99, 9.347, 6.078], [2.158, 4.404, 7.471], [4.868, 0.08, 5.566], [6.507, 0.858, 7.844], [4.753, 4.996, 2.487], [4.635, 5.999, 10.722], [7.3, 10.445, 1.147], [10.575, 6.697, 7.695], [3.768, 1.98, 7.628], [1.874, 2.063, 2.316], [7.938, 4.333, 3.794], [0.553, 6.706, 0.756], [10.015, 9.334, 0.644], [10.211, 1.47, 1.449], [1.694, 7.738, 6.33], [2.145, 2.329, 5.281], [4.077, 6.077, 6.517], [4.099, 8.308, 4.582], [10.144, 1.648, 4.206], [0.427, 9.424, 9.218]], "Zn": [[3.523, 8.943, 9.544], [8.284, 1.604, 8.316], [0.245, 0.154, 10.72], [3.588, 8.128, 6.438], [8.638, 0.691, 0.44], [4.963, 1.35, 9.102], [6.189, 1.156, 2.235], [6.067, 4.156, 4.26], [9.125, 5.126, 5.112], [7.594, 3.319, 10.677], [6.404, 3.903, 8.264], [9.486, 8.572, 9.896], [1.085, 7.92, 8.242]]}}, "run_times": ["r²SCAN response to a field in our DFT code, 4 runs (101 to 103 atoms): 30 to 35 s each on one H100."]}